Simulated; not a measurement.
{"step": "CH3OH* → CH3O* + H*", "face": "ZrSi₂(021)", "about": "Part of a network of reactions for the thermal atomic layer deposition of ZrSi2 on itself. The slab was cut from the crystal at rev-vdW-DF2's lattice (a = 3.698, b = 14.789, c = 3.674 Å), and is 8.9 Å thick, with its lowest 56% of atoms held and Si outermost. In rev-vdW-DF2 it had the lowest surface energy, by only 2.8%, of 36 endings of 9 low-index faces that aren't polar, each in its smallest cell, at chemical potentials midway between those of the film's equilibria with its two neighbouring solids. In rev-vdW-DF2's tests of this slab with Cl, CO and an adatom, a finer k-mesh than the energies' moved an energy of adsorption by up to 0.02 eV (1.3%), a wider cell (where the site was the same) by 0.03 eV (2.3%), and more held layers by 0.10 eV (7.1%), where the percentages are of those energies' mean size. By rev-vdW-DF2's static energies this ending would take up more Si even at the film's Si-poor limit, so a lone fragment here binds to a face that would probably be partly covered.", "method": "Plane-wave PAW DFT in our DFT code. rev-vdW-DF2 made the structures and vibrations, from starts that learned potentials proposed, and r²SCAN+rVV10, optB88-vdW and RPBE are single points on those structures. optB88-vdW is close kin to rev-vdW-DF2, so their agreement shows little, and RPBE has no dispersion, so it binds large fragments too weakly. A star marks what is adsorbed. Each fragment is alone in its cell on a clean face, where a film that grows is crowded and rough. Energies are electronic, with no zero-point energy unless they say so. The slab is Zr18Si36, with its lowest 30 atoms held, in a cell of 0.92 nm² by 25 Å, with a dipole correction. Its k-mesh is 2×2 shifted for structures and 3×3 for energies, which are extrapolated from a Gaussian smearing of 0.2 eV. Each energy had a search for lower electronic states. rev-vdW-DF2's also tested for a magnet, and the other methods have spin only where it found one. Wavenumbers are with the slab held still, so by the reduced mass the stretch of a bond to one of its atoms is too low, by up to about half where that atom is much the lighter. Reactants and products are each at their lowest found, and apart, from runs that aren't among those timed here. Free molecules and solids were relaxed in rev-vdW-DF2 too, in cells and meshes of their own, and each method has one cutoff for them and the slab. Atoms count as bonded within 1.22 times the sum of their covalent radii plus 0.1 Å, and hollows of different stacking aren't told apart.", "search": "The learned potential PET-MAD began 18 scans and 40 guesses with the bonds half made, and refined the lowest, which it also tried at 24 other places. Another learned potential climbed from 32 copies of the lowest tops. DFT tried 3 of the lowest paths, and a lower one may exist. Moves between sites and conformers are taken to be faster than the step. One calculator jumped between all these structures, which is the likely cause of any warning on its trajectory's energy.", "known_errors": ["Against 15 barriers of small molecules on Ru, Rh, Ir and NiAl, derived from measurements (three are those of functionals that match molecular beams, one of them RPBE), the mean absolute error was 0.41 eV (46% of the mean size) in rev-vdW-DF2, 0.50 (55%) in r²SCAN+rVV10, 0.35 (39%) in optB88-vdW and 0.16 (18%) in RPBE. On average rev-vdW-DF2 put the 7 from the gas 0.56 eV (77%) too low, the 5 splittings on the surface 0.29 eV (31%) too low and the 3 recombinations 0.28 eV (22%) too high. In rev-vdW-DF2, 29 differences between them of over 0.2 eV (0.87 on average) were 58% off, and 86% had the right sign. So rev-vdW-DF2 missed our pass mark (0.2 eV and 25%, with differences under 50% off and 85% right in sign). RPBE met it. Trends between faces are barely tested. No measured case had a halogen, a precursor or a large ligand, or was on Mo or a silicide.", "A random 162 steps were searched again on PET-MAD alone, about three times as hard and from another seed. In rev-vdW-DF2 its top was over 0.1 eV lower (about 14% of a typical barrier) in 24, and that much higher in 11. Only 10 of the lower ones were converged saddles that lead to the products, and those were at most 0.5 eV lower.", "As a test of the program alone, VASP made r²SCAN+rVV10 single points on the same structures for 1099 steps of smaller fragments without spin. Its barriers differed from our DFT code's by a mean 0.004 eV (0.6% of their mean size), and by at most 0.03."], "outcome": "The top is a saddle that was converged on DFT's forces, with a negative curvature along its mode. DFT relaxations from its two sides gave the structures before and after it. Those could stop at 0.05 eV/Å, so either may be a shelf and no true minimum.", "top_above_the_reactants_eV": {"rev-vdW-DF2": 0.36, "r²SCAN+rVV10": 0.42, "optB88-vdW": 0.36, "RPBE": 0.43, "range": "0.07 eV, 18% of their mean size (0.06 eV without RPBE)"}, "top_above_the_free_molecule_eV": {"rev-vdW-DF2": -0.38, "r²SCAN+rVV10": -0.39, "optB88-vdW": -0.41, "RPBE": 0.24, "range": "0.65 eV, 183% of their mean size (0.03 eV without RPBE)", "signs": "differ, but only by RPBE's"}, "reaction_energy_eV": {"rev-vdW-DF2": -1.49, "r²SCAN+rVV10": -1.64, "optB88-vdW": -1.51, "RPBE": -1.29, "range": "0.35 eV, 24% of their mean size (0.15 eV without RPBE)", "signs": "agree"}, "rates": {"about": "By transition-state theory, at kT/h over the highest in free energy of the top and the two sides, with no tunnelling, diffusion or count of equivalent paths. Where two fragments meet, a constant is per site, and is to be multiplied by both coverages. The adsorbate's atoms vibrate harmonically on a rigid slab, with imaginary modes and those under 50 cm⁻¹ raised to that, which understates the entropy of what is loosely bound.", "°C": [200, 300, 400], "forward": {"rev-vdW-DF2_zero_point_change_to_the_top_eV": -0.19, "rev-vdW-DF2_prefactor_over_the_top_at_300_°C_per_s": "6.3e+12", "log10_rate_constant_per_s": {"rev-vdW-DF2": [10.9, 11.3, 11.6], "r²SCAN+rVV10": [10.4, 10.8, 11.2], "optB88-vdW": [10.9, 11.3, 11.5], "RPBE": [10.2, 10.7, 11.1], "range": [0.7, 0.6, 0.5], "range_without_RPBE": [0.5, 0.5, 0.4]}}, "backward": {"rev-vdW-DF2_zero_point_change_to_the_top_eV": -0.09, "rev-vdW-DF2_prefactor_over_the_top_at_300_°C_per_s": "1.7e+13", "log10_rate_constant_per_s": {"rev-vdW-DF2": [-5.6, -2.3, 0.1], "r²SCAN+rVV10": [-7.8, -4.0, -1.4], "optB88-vdW": [-5.8, -2.4, 0.0], "RPBE": [-4.2, -1.1, 1.1], "range": [3.6, 2.9, 2.5], "range_without_RPBE": [2.2, 1.7, 1.5]}}, "from_the_gas": {"about": "Of an ideal gas that is trapped at every collision, and then either leaves or takes this step, on 15 sites a nm².", "collisions_per_site_and_s_at_10_Pa": [14000.0, 13000.0, 12000.0], "log10_chance_per_collision": {"rev-vdW-DF2": [0.0, 0.0, -0.1], "r²SCAN+rVV10": [0.0, 0.0, -0.1], "optB88-vdW": [0.0, 0.0, -0.1], "RPBE": [-4.6, -4.3, -4.0], "range": [4.6, 4.3, 3.9], "range_without_RPBE": [0.0, 0.0, 0.0]}}}, "in_rev-vdW-DF2": {"apart": {"CH3OH*": "O to 1 Zr", "CH3O*": "O to 1 Si and 1 Zr", "H*": "H to 1 Si and 1 Zr"}, "along_the_path": {"before": {"eV_against_the_top_on_the_structures_mesh": -0.36, "parting_O5–H6_Å": 0.98, "bonded": "O to 1 Zr"}, "top": {"eV_against_the_top_on_the_structures_mesh": 0.0, "parting_O5–H6_Å": 1.28, "bonded": "O to 1 Zr; H to 1 Si"}, "after": {"eV_against_the_top_on_the_structures_mesh": -0.75, "parting_O5–H6_Å": 2.42, "bonded": "O to 1 Zr; H to 1 Si"}}, "at_the_top": {"bonds_to_the_slab_Å": {"O5–Zr(s)": [2.11], "H6–Si(s)": [1.75]}, "own_bonds_Å": {"C1–H2": 1.1, "C1–H3": 1.1, "C1–H4": 1.1, "C1–O5": 1.42}, "bader_charge_e": -0.43, "bader_charges_e": {"C1": 0.5, "H2": 0.01, "H3": 0.01, "H4": 0.02, "O5": -1.13, "H6": 0.14}, "work_function_eV": {"clean": 4.95, "with_it": 4.49}, "d_band_centre_of_the_bonded_atoms_when_clean_eV": 1.3, "largest_move_of_a_slab_atom_Å": 0.22, "wavenumbers_cm-1": "1274i 54 99 119 143 238 359 672 1036 1094 1115 1188 1411 1425 1434 2896 2956 2987", "structure_Å": "C1 0.00 0.00 2.55; H2 0.01 1.09 2.72; H3 -1.02 -0.38 2.72; H4 0.69 -0.49 3.25; O5 0.39 -0.28 1.21; H6 1.42 -0.97 0.88; Zr(s) -0.02 0.00 -0.84; Si(s) 2.36 -1.61 -0.45"}}, "notes": ["No barrier was sought between the gas and its adsorbed state."], "run_times": ["a search for a fragment's poses with the learned potential PET-MAD (60 atoms): 188 s on 16 vCPUs (Intel Xeon).", "a search for a step's saddles with the learned potential PET-MAD (60 atoms): 427 s on 16 vCPUs (AMD EPYC).", "rev-vdW-DF2 search for a saddle and its ends in our DFT code, with the learned potential PET-MAD choosing the steps (60 atoms): 372 s on 16 vCPUs (AMD EPYC).", "rev-vdW-DF2 relaxation of a slab in our DFT code (54 atoms): 18 s on 16 vCPUs (AMD EPYC).", "rev-vdW-DF2 single point on a slab in our DFT code, with a search for lower electronic states, 3 runs (54 to 60 atoms): 11 to 166 s each on 16 vCPUs (AMD EPYC).", "r²SCAN+rVV10 single point on a slab in our DFT code, with a search for lower electronic states, 2 runs (54 to 60 atoms): 46 to 105 s each on 16 vCPUs (AMD EPYC, Intel Xeon).", "optB88-vdW single point on a slab in our DFT code, with a search for lower electronic states, 2 runs (54 to 60 atoms): 25 to 50 s each on 16 vCPUs (AMD EPYC, Intel Xeon).", "RPBE single point on a slab in our DFT code, with a search for lower electronic states, 2 runs (54 to 60 atoms): 16 to 17 s each on 16 vCPUs (AMD EPYC).", "searches for saddles and their ends with a learned potential, and not DFT (60 atoms): 33 s on one shared H100.", "rev-vdW-DF2 force constants of an adsorbate by finite differences in our DFT code (60 atoms): 650 s on 16 vCPUs (Intel Xeon)."]}